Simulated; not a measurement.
{"formula": "BaLaCuO4", "space_group": "I4mm", "property": "piezoelectric response", "method": {"name": "r²SCAN, from the Berry phases and stresses of strained cells, the Born charges and the vibrations at Γ, at 0 K, with those charges from Berry phases, and with the electronic permittivity in HSE06, in its magnetic order and averaged over that order's domains", "program": "dft", "known_error": "In our tests of r²SCAN on three crystals like wurtzite, d₃₃ was 2 to 20% from the measured one, and a soft crystal's coefficients, or those whose electrons' and atoms' parts largely cancel, can be much further off; none of those tests was on a magnet."}, "notes": ["Perturbation theory here doesn't take r²SCAN with spin, so the electronic permittivity, on which k² and g rest in part, is HSE06's. In our tests HSE06's electronic permittivity was 5% below the measured one in MnO, and 7 to 25% below PBEsol+U's in four oxides.", "The coefficients are the independent ones of one structural domain, in Voigt's notation, with x along a and y in the plane of a and b. e is for a held strain, and d for a free crystal. Both change sign in the inverted crystal.", "The remaining notes are on the crystal's structure and ground state.", "r²SCAN can choose the wrong magnetic order, or give one to a crystal that really has none."], "caution": "The crystal's structure or ground state is in some doubt; see the notes after the results.", "values": {"largest_longitudinal_e_C_per_m2": 1.98, "largest_longitudinal_d_pC_per_N": 18.7, "largest_shear_d_pC_per_N": 17.1, "size_of_hydrostatic_d_pC_per_N": 8.5, "largest_longitudinal_g_mV_m_per_N": 70.6, "largest_thickness_coupling_k2_percent": 9.9, "largest_shear_thickness_coupling_k2_percent": 5.3, "largest_clamped_film_e31f_C_per_m2": 1.04, "largest_harvesting_figure_GPa": 4.2, "e_C_per_m2": {"e15": 0.48, "e31": 0.13, "e33": 1.98}, "d_pC_per_N": {"d15": 7.4, "d31": -5.1, "d33": 18.7}, "elastic_constants_GPa": {"C11": 241, "C12": 72.5, "C13": 91.9, "C33": 156, "C44": 64.7, "C66": 70.6}}, "structure": {"cell": {"a": 3.907, "c": 12.874}, "sites": [["Ba", "2a", 0, 0, 0], ["La", "2a", 0, 0, 0.28], ["Cu", "2a", 0, 0, 0.6445], ["O", "2a", 0, 0, 0.4661], ["O", "2a", 0, 0, 0.8003], ["O", "4b", 0, 0.5, 0.1536]], "relaxed_in": "r²SCAN", "starting_structure": "a calculated one from the Alexandria database"}, "ground_state": {"method": "r²SCAN", "program": "dft", "energy_above_hull_meV_per_atom": 21, "magnetic_order": "antiferromagnetic"}, "notes_on_the_results": {"notes": ["The longitudinal e is largest in size along c, at +1.98 C/m². Of that, −0.19 comes from the electrons with the atoms held, and +2.17 from the atoms' shifts, to which the vibration at 234 cm⁻¹ (86% O, by kinetic energy) gives +1.63.", "A plate's most nearly longitudinal thickness vibration has a coupling k² of up to 9.9%, with the plate's normal along c. Along it, the static permittivity with the cell held is 25.8, and the stiffness against stretching is 156 GPa. A shear thickness vibration's k² is up to 5.3%, with the normal along (x, y, z) = (0.61, 0.00, 0.79). Its motion is along (x, y, z) = (−0.71, 0.00, 0.71), with an e of 0.79 C/m² in size and a stiffness at zero field of 50.3 GPa. The static permittivity along that normal is 25.4.", "In a film that its substrate holds in the plane, the transverse coefficient e₃₁,f, which is the charge on its faces for a stretch in the plane, is up to 1.04 C/m² in size, with the film's normal along c. With that normal, e₃₁,f is −1.04 C/m² for any stretch in the plane. Of the −1.04, +0.29 comes from the electrons with the atoms held, and −1.33 from the atoms' shifts, to which the vibration at 234 cm⁻¹ (86% O, by kinetic energy) gives −1.13. The harvesting figure e₃₁,f²/ε is up to 4.2 GPa, with the normal along c, where the film's relative permittivity is 28.7.", "In size, the largest longitudinal d is 18.7 pC/N, along c. The largest voltage coefficient g of a plate with electrodes on its faces, which is d over the free crystal's permittivity, both along its normal, is 70.6 mV m/N, along c. The largest shear coefficient of any cut is 17.1 pC/N in size, with the field along any direction 40° from c, and the shear in a plane that contains the field. The hydrostatic coefficient, which is the polarisation that an equal pressure on all sides gives, is 8.5 pC/N in size. For a field along the polar axis, in whichever sense gives the larger result, the least of the three principal strain coefficients is −5.1 pC/N.", "A comparison in PBEsol, with a U of 7 eV on Cu, on the crystal relaxed again, gave no result. In PBEsol+U the gap is only 0.09 eV, under our limit of 0.1 eV, below which the response to a field may not be converged. That relaxation, and any run in PBEsol with phonons or Berry phases, count in this record's times, but not in its values.", "The remaining notes are on the crystal's structure and ground state.", "Without a U, the gap in r²SCAN of a compound with moments on an open d shell can be several times too narrow."]}, "run_times": {"this_property": ["r²SCAN finite-difference Γ-point phonons with their ground state (14 atoms, 200 k-points, spin-polarised): 6.4 min on 16 vCPUs (Intel Xeon).", "r²SCAN single point with Berry-phase polarisation, 26 runs (14 atoms, spin-polarised): from 14 s to 90 s (both of those: 7×7×7 k-mesh) on 16 vCPUs (Intel Xeon), summing to 17 min.", "HSE06 single point (14 atoms, 48 k-points, spin-polarised): 54 s on 16 vCPUs (Intel Xeon).", "HSE06 DFPT permittivity and Born charges with their ground state (14 atoms, 48 k-points, further k-points of its own for the field's response, spin-polarised): 6.0 min on 32 vCPUs (Intel Xeon).", "PBEsol+U single point, 9 runs (14 atoms, spin-polarised): from 11 s to 24 s (both of those: 48 k-points) on 4 vCPUs (AMD EPYC), summing to 2.7 min.", "PBEsol+U single point (14 atoms, 504 k-points, spin-polarised): 21 s on 16 vCPUs (AMD EPYC).", "PBEsol+U search for the lowest filling of the orbitals, 2 runs (14 atoms, 3×3×3 k-mesh, spin-polarised, light settings): 10 to 25 s each on 4 vCPUs (AMD EPYC).", "PBEsol+U relaxation (14 atoms, 120 k-points, spin-polarised, 7 steps): 19 s on 16 vCPUs (AMD EPYC).", "PBEsol+U single point with band energies, 2 runs (14 atoms, 504 k-points, spin-polarised): 28 s (bands at 19 k-points) and 29 s (bands at 135 k-points) on 16 vCPUs (AMD EPYC).", "Together these used 10 vCPU-hours."]}}